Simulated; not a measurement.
{"fragment": "CH2CH2OH", "formula": "C2H5O", "covered_by": "PhMe*, 2 in the cell, or 1.1 a nm²", "abbreviations": {"PhMe": "toluene, C7H8"}, "face": "Mo(110)", "about": "Part of a network of reactions for the thermal atomic layer deposition of Mo on itself. The slab was cut from the crystal at rev-vdW-DF2's lattice (a = 3.149 Å), and is 6.7 Å thick, with its lowest 50% of atoms held. In rev-vdW-DF2's tests of this slab with Cl, CO and an adatom, a finer k-mesh than the energies' moved an energy of adsorption by up to 0.03 eV (1.5%), a wider cell (where the site was the same) by 0.02 eV (0.8%), and more held layers by 0.02 eV (0.9%), where the percentages are of those energies' mean size. ", "method": "Plane-wave PAW DFT in our DFT code. rev-vdW-DF2 made the structures and vibrations, from starts that learned potentials proposed, and r²SCAN+rVV10, optB88-vdW and RPBE are single points on those structures. optB88-vdW is close kin to rev-vdW-DF2, so their agreement shows little. RPBE has no dispersion, so it binds large fragments too weakly, to the slab and to each other. A star marks what is adsorbed. Energies are electronic, with no zero-point energy unless they say so. PET-MAD ran with D3 dispersion. The slab is Mo100, with its lowest 50 atoms held, in a cell of 1.75 nm² by 25 Å, with a dipole correction. Its k-mesh is 2×2 shifted for structures and 3×3 for energies, which are extrapolated from a Gaussian smearing of 0.2 eV. Each energy had a search for lower electronic states. rev-vdW-DF2's also tested for a magnet, and the other methods have spin only where it found one. In a bond or a structure the slab's atoms are marked (s) and the layer's (l), and z is from the slab's highest atom under the layer alone. Atoms count as bonded within 1.22 times the sum of their covalent radii plus 0.1 Å, and hollows of different stacking aren't told apart. Wavenumbers are with the slab held still, so by the reduced mass the stretch of a bond to one of its atoms is too low, by up to about half where that atom is much the lighter. The layer is held still too, so the stretch of a heavy atom's bond to one of its light atoms can be several times too low. The layer's copies are spectators, and whatever the equation names is added to them. Every structure has that same count, which stay whole on the slab but are arranged anew, and its energy is taken against the layer alone, as its own search arranged it, which needn't be the lowest way. What is added can squeeze the spectators into the rest of a small cell, which can cost more than on a wide face at this coverage. Only a metal atom that is added, bare or in a complex, may bond to spectators, and not if one of its ligands is their like. Any other bond to one counts as another species, and so as another step. Whether such a layer would form, or last at a process's temperature, isn't tested here.", "the_layer_alone_in_rev-vdW-DF2": {"copies_by_their_bonds": {"C to 1 Mo (×3); C to 2 Mo (×2); C to 3 Mo": 2}}, "known_errors": ["Against 9 binding energies of H, O and small molecules on Ru, Rh and Ir, derived from measurements, the mean absolute error was 0.33 eV (29% of the mean size) in rev-vdW-DF2, 0.49 (43%) in r²SCAN+rVV10, 0.33 (29%) in optB88-vdW and 0.29 (25%) in RPBE. In rev-vdW-DF2, all of them were too strong. RPBE's error is mostly that of NH₃ and two alkanes, which it binds too weakly or not at all. In rev-vdW-DF2, 7 differences between them of over 0.2 eV (0.61 on average) were 25% off, and 100% had the right sign. So rev-vdW-DF2 missed our pass mark (0.2 eV and 25%, with differences under 50% off and 85% right in sign). Trends between faces are barely tested. No measured case had a halogen, a precursor or a large ligand, or was on Mo or a compound.", "That check is of clean faces. Among spectators only two values were checked, water's binding among O on Ru and CO's barrier to burning among O on Rh (with 0.44 of a layer, against the measured 0.5), and the mean absolute error was 0.18 eV (20% of the mean size) in rev-vdW-DF2, 0.33 (37%) in r²SCAN+rVV10, 0.18 (21%) in optB88-vdW and 0.27 (30%) in RPBE. These are too few for a pass.", "A lower arrangement may exist. A fragment that is no step's reactant has seldom had such a start.", "Of 161 random states and tops on covered faces, a search twice as long from another seed found one lower by over 0.1 eV for 29 (18%), by 1.12 eV at most, and only a higher one for 25. It found one for 1 of the 2 that had none.", "In 14 random cases with no spin in the narrower cells, VASP's r²SCAN+rVV10 gave the saddles' heights over their two ends within 0.008 eV of this program's on average (1.0% of their mean size), and 0.04 eV at worst."], "search": "The learned potential PET-MAD relaxed 73 starts, and then 32 changes to the lowest. Some were set aside, as a spectator broke up (4 starts); it broke up (3 starts); it bonded to a spectator (3 starts). Another learned potential relaxed the lowest again. DFT relaxed 4 of the proposed structures.", "reaction": "2 CH4(g) + H2O(g) → CH2CH2OH* + 2.5 H2(g)", "its_energy_eV": {"covered": {"rev-vdW-DF2": 1.01, "r²SCAN+rVV10": 1.07, "optB88-vdW": 0.98, "RPBE": 2.26, "range": "1.28 eV, 96% of their mean size (0.09 eV without RPBE)", "signs": "agree"}, "clean": {"rev-vdW-DF2": 0.9, "r²SCAN+rVV10": 0.91, "optB88-vdW": 0.89, "RPBE": 2.19}}, "rise_from_the_clean_face_eV": {"rev-vdW-DF2": 0.12, "r²SCAN+rVV10": 0.16, "optB88-vdW": 0.09, "RPBE": 0.07, "range": "0.09 eV, 82% of their mean size (0.07 eV without RPBE)", "signs": "agree"}, "in_rev-vdW-DF2": {"bonded": "C to 2 Mo; O to 1 Mo", "bonded_on_the_clean_face": "C to 2 Mo; H to 1 Mo; O to 2 Mo", "bonds_to_the_slab_Å": {"C1–Mo(s)": [2.34, 2.44], "O7–Mo(s)": [2.25]}, "own_bonds_Å": {"C1–H2": 1.13, "C1–H3": 1.11, "C1–C4": 1.51, "C4–H5": 1.11, "C4–H6": 1.1, "C4–O7": 1.47, "O7–H8": 0.98}, "bader_charge_e": -0.52, "bader_charges_e": {"C1": -0.39, "H2": -0.04, "H3": 0.01, "C4": 0.42, "H5": 0.01, "H6": 0.01, "O7": -1.1, "H8": 0.56}, "work_function_eV": {"the_layer_alone": 3.99, "with_it": 3.65}, "wavenumbers_cm-1": "85 120 150 231 264 304 335 390 553 842 916 978 1041 1122 1179 1222 1325 1351 1435 2666 2886 2901 2938 3569", "to_the_nearest_spectators_Å": ["H2–H(l) 2.40", "H3–H(l) 2.89"], "structure_Å": "C1 0.00 0.00 1.92; H2 1.03 -0.43 2.07; H3 -0.64 -0.79 2.35; C4 -0.15 1.24 2.77; H5 0.26 1.12 3.79; H6 -1.21 1.54 2.84; O7 0.61 2.33 2.15; H8 0.38 3.19 2.56; Mo(s) -1.29 -0.01 -0.04; Mo(s) 1.36 -0.11 -0.10; Mo(s) 0.49 2.57 -0.09; H(l) 3.33 -0.06 2.63; H(l) -0.64 -3.68 2.43"}, "notes": ["Some of the clean face's values are from a cell of another width."], "run_times": ["a search for a fragment's layers with the learned potential PET-MAD (175 atoms): 1,630 s on 16 vCPUs (AMD EPYC).", "anneals by molecular dynamics, and relaxations with a learned potential, and not DFT (130 atoms): 56 s on one shared H100.", "relaxations with a learned potential, and not DFT, 2 runs (130 to 138 atoms): 2 s each on one shared H100.", "rev-vdW-DF2 relaxation of a slab in our DFT code, 8 runs (130 to 138 atoms): 280 to 743 s each on 16 vCPUs (AMD EPYC, Intel Xeon).", "rev-vdW-DF2 single point on a slab in our DFT code, with a search for lower electronic states, 3 runs (130 to 138 atoms): 67 to 901 s each on 16 vCPUs (AMD EPYC, Intel Xeon).", "a search for a fragment's poses with the learned potential PET-MAD (108 atoms): 536 s on 16 vCPUs (AMD EPYC).", "a search for a fragment's poses among spectators with the learned potential PET-MAD (138 atoms): 426 s on 16 vCPUs (Intel Xeon).", "r²SCAN+rVV10 single point on a slab in our DFT code, with a search for lower electronic states, 2 runs (130 to 138 atoms): 322 to 367 s each on 16 vCPUs (AMD EPYC).", "optB88-vdW single point on a slab in our DFT code, with a search for lower electronic states, 2 runs (130 to 138 atoms): 108 to 127 s each on 16 vCPUs (AMD EPYC).", "RPBE single point on a slab in our DFT code, with a search for lower electronic states, 2 runs (130 to 138 atoms): 120 to 123 s each on 16 vCPUs (AMD EPYC, Intel Xeon).", "rev-vdW-DF2 force constants of an adsorbate by finite differences in our DFT code, 2 runs (138 atoms): 934 to 938 s each on 16 vCPUs (AMD EPYC)."]}